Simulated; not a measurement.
{"material": "rutile TiO₂ with 1 Nd for Ti and 1 Ta for Ti in 8 formula units, in the lowest arrangement found, stress-free", "wanted": "its energy against competing phases", "series": ["rutile TiO₂ with 1 M for Ti and 1 Ta for Ti in 8 formula units, in the lowest arrangement found, stress-free: M changes", "rutile TiO₂ with 1 Nd for Ti in 8 formula units, made neutral, in the lowest arrangement found, stress-free: what makes it neutral changes", "rutile TiO₂ with 1 Nd for Ti and 1 M for Ti in 8 formula units, in the lowest arrangement found, stress-free: M changes", "rutile TiO₂ with n times 1 Nd for Ti and 1 Ta for Ti, in the lowest arrangement found, stress-free: the share changes"], "method": "Plane-wave PAW DFT in VASP 6.6.1 (a patched build, r10 and r13), at 0 K and without spin, in a neutral periodic cell, Ti₆NdTaO₁₆. It has a cutoff of 600 eV, mostly the GW potentials, a correction for Pulay stress, and 16 k-points, moved a quarter of a step off Γ. The 4f shell of Nd is held in the core. The learned potential PET-MAD relaxed all 4 distinct arrangements of the added and missing atoms. It then searched for distortions from 37 shaken starts, and PBEsol relaxed its lowest 3 minima and went on from the lowest. As the cell repeats, its added Nd and Ta atoms form endless rows of sites under 4.7 Å apart. Each functional relaxed the atoms and the lattice itself, and went on downhill wherever a vibration at Γ was unstable, alone or with a strain, whose stiffness was taken from the learned potential. So only distortions with this cell's period were tried. Since the functionals then had different forms of the rutile cell, PBEsol relaxed another functional's form too. That gave no minimum of this phase over 0.5 meV per formula unit below the one that each functional already had, which may be such a form itself. Each other phase has its own search and relaxations, in a cell and on a k-mesh of its own. The α-PbO₂-type cell had no test of its vibrations in DFT. HSE06's energies are for the r²SCAN+rVV10 structures, as PBEsol's on a fine k-mesh plus the hybrid's change from it on a coarse one.", "definitions": "A formula unit is that of the undoped host, TiO₂, with its share of any added or missing atoms. Energies have no zero-point or thermal part, and no surfaces. A cell's framework is the bonds of the cations on Ti's sites, up to 1.3 times each one's mean length. The cell counts as its phase while it keeps most of the ideal framework's bonds, gains few others, and keeps roughly its shape, so it may be tilted, distorted, or rebuilt around a dopant. Coordinations are Hoppe's effective ones.", "known_errors": ["Against measurements, where the first method is judged by marks that were set beforehand.", "The enthalpy from undoped rutile to anatase, brookite and α-PbO₂-type TiO₂, in r²SCAN+rVV10, PBEsol, the LDA and HSE06: 3 changes are off by 169%, 287%, 240% and 305% of their mean size (mark 50%); the sign is right in 0, 0, 0 and 0 of 3 (mark 100%). That misses.", "Every method here puts undoped anatase, brookite and α-PbO₂-type TiO₂ below rutile, though all three are measured to lie above it.", "In four cases, finer k-meshes moved these energies by up to 1.5 meV per formula unit (6% of that difference), and HSE06's by up to 4 meV (1% of that one).", "A doped cell is one arrangement, and not an average over them. So the arrangement, and the cell's shape, can decide the sign of a change, and of a trend with the share.", "The learned potential slightly favours polar forms. Of the first 135 cells that were searched again from another seed, two ended lower, by 1 and 4 meV per formula unit. "], "doubts": ["Some of these results are doubtful; see the notes after them."], "the anatase phase's energy over the rutile one's, in meV per formula unit": {"r²SCAN+rVV10": -55.4, "PBEsol": -95.4, "LDA": -80.5, "HSE06": -137.2, "methods_agree_on_the_sign": "yes"}, "the α-PbO₂-type phase's energy over the rutile one's, in meV per formula unit": {"r²SCAN+rVV10": -150.0, "PBEsol": -121.6, "LDA": -178.1, "methods_agree_on_the_sign": "yes"}, "changes": {"from": "rutile TiO₂, stress-free", "the anatase phase's energy over the rutile one's, in meV per formula unit": {"r²SCAN+rVV10": -51.1, "PBEsol": -32.6, "LDA": -45.9, "HSE06": -45.9, "methods_agree_on_the_sign": "yes"}, "the α-PbO₂-type phase's energy over the rutile one's, in meV per formula unit": {"r²SCAN+rVV10": -123.4, "PBEsol": -99.2, "LDA": -149.6, "methods_agree_on_the_sign": "yes"}}, "each_phase_in_r²SCAN+rVV10": {"rutile": {"space_group": "P1", "a_b_c_A": [4.718, 4.736, 3.068], "volume_per_formula_unit_A3": 34.23, "mean_bond_A_and_coordination": {"Ti": [1.928, 5.1], "Nd": [2.292, 5.9], "Ta": [1.986, 5.9]}, "framework's_bonds": {"ideal": 48, "lost": 1, "new": 0}, "largest_shift_from_an_ideal_site_A": 0.48, "HSE06_gap_eV": 3.7}, "anatase": {"space_group": "P1", "a_b_c_A": [3.81, 3.768, 10.397], "volume_per_formula_unit_A3": 37.3, "mean_bond_A_and_coordination": {"Ti": [1.938, 5.6], "Nd": [2.314, 5.8], "Ta": [1.971, 5.9]}, "framework's_bonds": {"ideal": 48, "lost": 1, "new": 0}, "largest_shift_from_an_ideal_site_A": 0.73, "HSE06_gap_eV": 3.77}, "α-PbO₂-type": {"space_group": "P1", "a_b_c_A": [4.643, 5.466, 5.018], "volume_per_formula_unit_A3": 31.78, "mean_bond_A_and_coordination": {"Ti": [1.942, 5.5], "Ta": [2.091, 7.1], "Nd": [2.377, 7.4]}, "framework's_bonds": {"ideal": 48, "lost": 0, "new": 4}, "largest_shift_from_an_ideal_site_A": 0.79, "HSE06_gap_eV": 4.19}}, "notes_on_the_results": {"doubts": ["The rutile cell ends in another form in PBEsol than in r²SCAN+rVV10 and the LDA, so their values are for different structures, in which some distances differ by about 0.6 Å or more, even at one volume.", "The rutile cell is partly rebuilt, since in PBEsol and the LDA its framework has 1 bond that the ideal phase lacks.", "The functionals end in different forms of the rutile cell, whose framework's bonds number 47 in r²SCAN+rVV10, 45 in PBEsol and 49 in the LDA.", "The α-PbO₂-type cell is partly rebuilt, since its framework has 4 bonds that the ideal phase lacks."]}, "run_times": ["a search with the learned potential PET-MAD, 3 runs (24 atoms): 103 to 193 s each on 16 vCPUs (AMD EPYC).", "PBEsol relaxation in VASP, 18 runs (24 atoms): 119 to 1,276 s each on 16 vCPUs (AMD EPYC, Intel Xeon).", "PBEsol forces on displaced atoms in VASP, 26 runs (24 atoms): 846 to 1,548 s each on 16 vCPUs (AMD EPYC, Intel Xeon).", "r²SCAN+rVV10 relaxation in VASP, 10 runs (24 atoms): 669 to 1,717 s each on 16 vCPUs (AMD EPYC, Intel Xeon).", "PBEsol permittivity and Born charges by perturbation theory in VASP, 3 runs (24 atoms): 914 to 1,551 s each on 16 vCPUs (AMD EPYC, Intel Xeon).", "r²SCAN+rVV10 forces on displaced atoms in VASP, 24 runs (24 atoms): 510 to 1,461 s each on 16 vCPUs (AMD EPYC, Intel Xeon).", "LDA relaxation in VASP, 4 runs (24 atoms): 197 to 1,227 s each on 16 vCPUs (AMD EPYC).", "LDA forces on displaced atoms in VASP, 13 runs (24 atoms): 126 to 1,170 s each on 16 vCPUs (AMD EPYC, Intel Xeon).", "r²SCAN+rVV10 relaxation under constant forces in VASP, 4 runs (24 atoms): 1,125 to 2,080 s each on 16 vCPUs (AMD EPYC).", "r²SCAN+rVV10 levels on a fine mesh in VASP (24 atoms): 724 s on 16 vCPUs (AMD EPYC).", "PBEsol relaxation under constant forces in VASP, 2 runs (24 atoms): 365 to 468 s each on 16 vCPUs (AMD EPYC).", "PBEsol levels on a fine mesh in VASP, 4 runs (24 atoms): 277 to 459 s each on 16 vCPUs (AMD EPYC).", "LDA permittivity and Born charges by perturbation theory in VASP (24 atoms): 1,249 s on 16 vCPUs (AMD EPYC).", "LDA relaxation under constant forces in VASP, 2 runs (24 atoms): 715 to 742 s each on 16 vCPUs (AMD EPYC).", "LDA levels on a fine mesh in VASP (24 atoms): 331 s on 16 vCPUs (AMD EPYC).", "HSE06 single point in VASP, 3 runs (24 atoms): 1,077 to 1,491 s each on 32 vCPUs (AMD EPYC, Intel Xeon).", "dielectric-dependent hybrid single point in VASP (24 atoms): 1,223 s on 32 vCPUs (AMD EPYC).", "r²SCAN+rVV10 permittivity and Born charges in finite fields in VASP (24 atoms): 867 s on 32 vCPUs (AMD EPYC).", "a search with the learned potential PET-MAD (24 atoms): 159 s on 32 vCPUs (AMD EPYC)."]}